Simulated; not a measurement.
{"formula": "LaOBr", "space_group": "P4/nmm", "property": "an insulator's quasiparticle gap, with spin–orbit coupling", "method": {"name": "G₀W₀ with spin–orbit coupling, starting from the crystal as relaxed in r²SCAN", "program": "dft", "run_in": "G₀W₀ with spin–orbit coupling", "as_run": ["G₀W₀ from r²SCAN, by the DFT code, on the structure that r²SCAN relaxed in the DFT code, with the screening's full dependence on frequency and without phonons. Each band edge is then moved as spin–orbit coupling moves it in r²SCAN. G₀W₀'s gap includes the effect of the self-energy's off-diagonal terms."], "by_quantity": ["band gap, least direct gap: G₀W₀ from r²SCAN, plus r²SCAN's shift by spin–orbit coupling"], "in_general": "One step of many-body perturbation theory corrects the band edges, usually r²SCAN's. With elements beyond Ni, each then moves as spin–orbit coupling moves it in r²SCAN. Excitons and phonons are left out. On 23 heavy-atom crystals it missed measured gaps by 0.2 eV on average and 0.9 at worst, mostly too wide. Beyond those, CsF's was 0.8 too narrow. Those tests extrapolated the basis, where this calculation takes the DFT code's correction for it, and their errors needn't hold where compact d or f levels form a band edge. None of these tests had the self-energy's off-diagonal terms. The DFT code calculates the quasiparticle levels, and r²SCAN's with and without the coupling. Our own scripts extrapolate the first in k-points, apply the DFT code's correction for the incomplete basis and the effect of its off-diagonal terms, interpolate them onto the crystal's denser bands, and add the coupling's effect.", "caveats": ["No parameter was fitted to measurement, but r²SCAN is G₀W₀'s usual start here because it came nearest to measured gaps in tests, which may have included this crystal."]}, "caution": "Some of these results are doubtful; see the notes after them.", "values": {"band_gap_by_G₀W₀_plus_r²SCAN's_shift_by_spin–orbit_coupling_in_eV": 6.06, "least_direct_gap_by_G₀W₀_plus_r²SCAN's_shift_by_spin–orbit_coupling_in_eV": 6.06, "excess_of_the_least_direct_gap_over_the_band_gap_by_G₀W₀_plus_r²SCAN's_shift_by_spin–orbit_coupling_in_eV": 0}, "structure": {"origin_choice": 2, "cell": {"a": 4.142, "c": 7.647}, "sites": [["La", "2c", 0.25, 0.25, 0.1572], ["O", "2a", 0.75, 0.25, 0], ["Br", "2c", 0.25, 0.25, 0.6427]], "relaxed_in": "r²SCAN", "starting_structure": "a measured one from the Crystallography Open Database"}, "notes_on_the_results": {"notes": ["G₀W₀ from r²SCAN, by the DFT code, on the structure that r²SCAN relaxed in the DFT code, with the screening's full dependence on frequency and without phonons. Each band edge is then moved as spin–orbit coupling moves it in r²SCAN. G₀W₀'s gap includes the effect of the self-energy's off-diagonal terms.", "Band gap in G₀W₀, with spin–orbit coupling: 6.06 eV, direct, at Γ. Without the coupling the band gap is 6.20 eV. The steps and the error that follow are of that gap.", "In r²SCAN, G₀W₀'s two edge states lie 4.29 eV apart. With bare exact exchange in place of r²SCAN's exchange and correlation they would lie 15.3 eV apart, so screening and the bands' mixing together take back 9.1 eV. The quasiparticles' weights Z are 0.79 at the top and 0.80 at the bottom.", "Convergence: 64 k-points, with the screening and the empty bands cut off at 100 eV, give an unconverged 6.80 eV between the two states that form the edges once the basis is corrected, but before the bands mix. Extrapolating the mesh, from 32 and 64 points, changes that by −0.01 eV. The DFT code's own correction for the incomplete basis, taken from two further runs on that finer mesh, one without it and one with it and with the program's own choice of bands and screening cutoff, changes it by −0.12 eV. The self-energy's off-diagonal terms, which let the bands mix, are from one more run on that mesh, with more bands, and change the gap by −0.48 eV. The numerical error is about ±0.26 eV, mostly from the basis. That error's share from the basis isn't measured for this crystal, but is taken as 40% of the correction, and at least 0.25 eV. That of the mixing is taken as 1% of the gap.", "r²SCAN can mix the empty f levels of La with the d levels, which the off-diagonal terms can undo. The weights Z, the gaps between the same states and any remark on the bands' order are for the states before they mix. The compact f levels of La converge very slowly with the basis in GW, so where they form a band edge, the gap rests on the DFT code's correction for that basis, and may be off by a few tenths of an eV.", "The self-energy's off-diagonal terms, which G₀W₀ usually leaves out, are included here. They change its band gap by −0.48 eV, and that figure may be off by an amount that isn't measured for this crystal."], "on_the_method": {"caveats": ["r²SCAN can mix the empty f levels of La with the d levels, which the off-diagonal terms can undo. The weights Z, the gaps between the same states and any remark on the bands' order are for the states before they mix. The compact f levels of La converge very slowly with the basis in GW, so where they form a band edge, the gap rests on the DFT code's correction for that basis, and may be off by a few tenths of an eV.", "The self-energy's off-diagonal terms, which G₀W₀ usually leaves out, are included here. They change its band gap by −0.48 eV, and that figure may be off by an amount that isn't measured for this crystal.", "The numerical error is about ±0.26 eV, mostly from the basis. That error's share from the basis isn't measured for this crystal, but is taken as 40% of the correction, and at least 0.25 eV. That of the mixing is taken as 1% of the gap."], "uncertainty_of_the_calculation": {"band gap": "0.26 eV"}}}, "run_times": {"this_calculation": ["G₀W₀@r²SCAN quasiparticle energies with their ground state, 2 runs (6 atoms, 322 bands, 100 eV screening cutoff): 29 s (32 k-points) and 63 s (64 k-points) on 4 vCPUs (AMD EPYC).", "G₀W₀@r²SCAN quasiparticle energies without the basis correction, with their ground state (6 atoms, 64 k-points, 322 bands, 100 eV screening cutoff): 59 s on 4 vCPUs (Intel Xeon).", "G₀W₀@r²SCAN quasiparticle energies with the basis correction, with their ground state (6 atoms, 64 k-points, 240 bands, 100 eV screening cutoff): 2.2 min on 4 vCPUs (Intel Xeon).", "G₀W₀@r²SCAN quasiparticle energies with the basis correction and off-diagonal terms, with their ground state (6 atoms, 64 k-points, 272 bands, 100 eV screening cutoff): 2.5 min on 4 vCPUs (Intel Xeon).", "r²SCAN single point with band energies (6 atoms, 64 k-points, bands at 8 k-points): 4 s on 4 vCPUs (Intel Xeon 6975P-C).", "r²SCAN+SOC single point with band energies (6 atoms, 64 k-points, with a search for the band edges over many further k-points): 5 s on 16 vCPUs (AMD EPYC).", "Together these used 30 vCPU-minutes."]}}